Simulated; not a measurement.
{"formula": "LiAg2Bi3S6", "space_group": "C2/m", "property": "refractive index and optical absorption", "method": {"name": "r²SCAN with spin–orbit coupling, by independent particles, with the shift that would give HSE06's gap without the coupling, and without excitons, local fields or phonons", "program": "dft", "known_error": "In our tests it missed 15 measured gaps of compounds of Tl, Pb or Bi by 0.4 eV on average, mostly too low, and eight refractive indices were 4% too high."}, "notes": ["Each transition is smeared by 0.1 eV, which limits how well an onset is placed.", "The remaining notes are on the crystal's structure and ground state.", "r²SCAN puts Cu's and Ag's filled d levels too high, so such a compound's gap is typically 0.6 to 1.1 eV too narrow, and can close.", "With spin–orbit coupling a gap in r²SCAN is usually too narrow, so it needn't be nearer the real one than the gap without."], "structure": {"cell": {"a": 17.256, "b": 4, "c": 7.82, "beta": 101.2}, "sites": [["Li", "2a", 0, 0, 0], ["Ag", "4i", 0.3331, 0, 0.6724], ["Bi", "2c", 0, 0, 0.5], ["Bi", "4i", 0.3339, 0, 0.1696], ["S", "4i", 0.1608, 0, 0.081], ["S", "4i", 0.167, 0, 0.5703], ["S", "4i", 0.4971, 0, 0.2418]], "relaxed_in": "r²SCAN", "starting_structure": "a calculated one from the Alexandria database"}, "values": {"refractive_index_at_long_wavelengths": 3.81, "electronic_permittivity": 14.5, "refractive_index_at_589_nm": 4.61, "refractive_index_at_589_nm_by_polarisation": {"along b": 4.54, "at 25° from a": 4.61, "at 14° from c": 4.72}, "birefringence_at_long_wavelengths": 0.267, "birefringence_at_589_nm": 0.187, "abbe_number": null, "onset_of_direct_absorption_at_1_per_μm_eV": 1.39, "onset_above_band_gap_eV": 0.58, "onset_of_direct_absorption_at_10_per_μm_eV": 1.74, "direct_absorption_at_589_nm_per_μm": 33, "efficiency_of_an_ideal_solar_cell_0.5_μm_thick_by_direct_absorption_percent": 15.8}, "ground_state": {"method": "r²SCAN", "program": "dft", "energy_above_hull_meV_per_atom": 8, "magnetic_order": "none"}, "notes_on_the_results": {"notes": ["Every transition is moved up by 0.30 eV, which without the coupling would make the least direct gap 1.88 eV, as in HSE06. The coupling narrows r²SCAN's least direct gap by 0.49 eV, to 1.08 eV, which the shift makes 1.39 eV. It narrows r²SCAN's band gap by 0.39 eV, and the same change turns the 1.20 eV in HSE06 into 0.81 eV.", "All polarisations reach 1 per μm together, at 1.39 eV.", "Up to 8 eV, the mean ε₂, smoothed by 0.1 eV, has peaks of 22 at 2.7 eV and 17 at 3.9 eV.", "Light of 589 nm lies above the direct gap, so the index there is the real part of a complex one, which we haven't tested and which can change fast with the wavelength. The mean index doesn't rise from 656 nm to 486, where it is 5.10 and 4.71, so it has no Abbe number.", "Sunlight (AM1.5G) offers 53.7 mA/cm² above the band gap of 0.81 eV, of which a film 500 nm thick on a mirror, with no reflection at its front, absorbs 33.2 by direct transitions. With only the radiative loss of a perfect absorber with that gap, a film's efficiency would be 15.8%. With so indirect a gap a real film also absorbs with a phonon's help, as silicon does, and could be far more efficient.", "Without the coupling, by the same functional and shift, absorption would reach 1 per μm at 1.89 eV, which is 0.69 eV above its band gap of 1.20 eV; the spread between polarisations would be 0.25 eV; at 589 nm the absorption would be 2.3 per μm and the index 4.46; a film's efficiency would be 13.4%."]}, "run_times": {"this_property": ["r²SCAN single point (12 atoms, 36 k-points): 7 s on 4 vCPUs (Intel Xeon).", "HSE06 single point with band energies (12 atoms, 80 k-points, bands at 9 k-points): 30 s on 16 vCPUs (Intel Xeon).", "HSE06 single point (12 atoms, 80 k-points): 27 s on 16 vCPUs (Intel Xeon).", "r²SCAN+SOC single point with band energies (12 atoms, 60 k-points, with a search for the band edges over many further k-points): 27 s on 16 vCPUs (Intel Xeon).", "r²SCAN+SOC single point with independent-particle optics (12 atoms, 200 k-points, 1,600-point k-mesh for the optics, 222 bands): 5.5 min on 16 vCPUs (AMD EPYC).", "r²SCAN single point with independent-particle optics (12 atoms, 200 k-points, 1,600-point k-mesh for the optics, 111 bands): 57 s on 16 vCPUs (Intel Xeon).", "r²SCAN single point with independent-particle optics (12 atoms, 144 k-points, 72-point k-mesh for the optics, 111 bands, k·p interpolation between the k-points): 74 s on 4 vCPUs (Intel Xeon).", "Together these used 2.2 vCPU-hours."]}}